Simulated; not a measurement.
{"material": "amorphous Zr₇₈Si₂₂", "nominal_atomic_percent": {"Si": 22.0, "Zr": 78.0}, "how_its_cells_were_made": "The learned potential PET-MAD-S 1.6 cooled 6 melts of about 100 atoms (starting temperature 2200 to 2700 K) at 24 to 30 K/ps, with its pressure corrected to DFT's, to 45% of their starting temperature, and then to 300 K in a few ps. VASP, in r²SCAN at one k-point, without spin, then relaxed each glass's atoms and volume at 0 K. So fast a quench leaves more disorder than a real glass has, and the composition may really crystallise or unmix.", "cell": "Number 3 of 6. One cell's values scatter about the glass's.", "atoms_in_the_cell": {"Si": 22, "Zr": 78}, "structure": {"method": "A learned potential's quench, relaxed in r²SCAN by VASP.", "cubic_cell_side_angstrom": 12.826, "positions_angstrom": {"Si": [[12.71, 2.3, 9.85], [9.45, 10.8, 9.95], [11.03, 11.65, 3.69], [12.39, 3.8, 6.32], [11.44, 8.13, 12.47], [6.5, 1.42, 3.41], [3.67, 4.51, 6.8], [4.97, 10.26, 9.0], [12.13, 7.26, 3.66], [8.37, 5.02, 1.29], [0.31, 10.68, 8.05], [8.06, 10.15, 6.18], [2.63, 8.34, 6.64], [2.74, 4.73, 10.54], [7.18, 5.0, 4.97], [7.64, 6.69, 10.35], [6.97, 9.26, 0.87], [4.38, 6.28, 1.82], [9.39, 1.42, 5.88], [5.21, 5.77, 10.61], [2.51, 2.18, 0.3], [1.76, 10.16, 2.6]], "Zr": [[4.43, 6.39, 4.82], [1.54, 3.93, 8.28], [7.58, 9.13, 8.71], [6.03, 4.16, 2.43], [8.23, 7.35, 6.02], [5.44, 8.46, 10.9], [7.44, 1.59, 9.9], [1.28, 11.73, 10.59], [6.08, 12.04, 1.55], [2.51, 1.81, 10.45], [11.37, 12.16, 6.34], [3.68, 1.47, 6.94], [0.35, 9.42, 5.23], [11.68, 1.52, 4.56], [3.93, 10.96, 11.61], [0.49, 6.59, 10.69], [2.47, 4.44, 2.4], [9.06, 0.1, 11.81], [11.34, 6.62, 6.12], [1.5, 6.05, 5.59], [0.28, 7.65, 7.99], [6.81, 11.24, 11.07], [5.13, 3.15, 5.03], [4.68, 12.42, 4.37], [4.36, 4.02, 12.59], [4.74, 0.14, 9.28], [10.31, 2.81, 11.2], [3.45, 6.59, 8.57], [12.67, 6.28, 1.08], [3.06, 6.9, 12.28], [6.77, 9.97, 3.73], [5.16, 1.08, 12.1], [8.79, 8.84, 11.66], [12.81, 11.97, 1.62], [8.73, 2.95, 3.64], [11.23, 10.95, 12.2], [1.29, 9.36, 12.72], [2.35, 9.15, 9.62], [1.9, 2.87, 5.04], [9.62, 4.28, 6.25], [8.35, 12.4, 4.34], [8.66, 12.37, 7.85], [1.96, 7.47, 2.65], [4.31, 9.1, 1.46], [6.75, 7.17, 3.1], [11.59, 4.76, 8.87], [6.52, 6.62, 0.14], [10.52, 9.64, 7.44], [0.67, 1.97, 2.23], [9.38, 7.79, 1.54], [5.41, 8.7, 6.68], [2.93, 11.13, 7.12], [9.94, 9.22, 4.33], [2.8, 12.34, 1.15], [0.83, 0.91, 7.56], [5.98, 11.73, 6.89], [4.89, 3.41, 9.23], [11.93, 9.43, 2.12], [3.58, 9.54, 4.44], [1.48, 12.43, 4.39], [6.32, 5.76, 7.73], [4.0, 1.79, 2.5], [11.5, 12.53, 9.49], [7.29, 4.08, 11.63], [9.94, 7.05, 8.8], [12.77, 1.02, 12.27], [10.79, 3.79, 1.17], [9.59, 5.85, 3.67], [7.01, 2.05, 6.85], [7.72, 1.94, 0.97], [10.44, 0.87, 1.62], [0.59, 3.91, 12.07], [9.99, 5.84, 11.8], [12.28, 4.48, 3.72], [11.87, 9.35, 10.11], [9.07, 10.91, 1.62], [8.6, 4.24, 9.07], [10.6, 2.05, 8.12]]}}, "density": {"method": "The volume that VASP's r²SCAN gave after the learned potential's quench.", "known_error": "Against 31 measured amorphous metals it was 3% high on average, and its root-mean-square error in a change was 9%.", "g_per_cm3": 6.09}, "resistivity": {"method": "Calculated by the Kubo–Greenwood formula, in r²SCAN without spin, by our plane-wave PAW DFT code, at 500 eV on a shifted 3×3×3 mesh. The formula's delta function is broadened to a half-width of 0.1 eV at 1/e of its height. The conductivity is averaged over the axes. The structure is VASP's relaxed one, with no thermal motion, so the temperature enters only by the Fermi function. Spin–orbit coupling, localisation beyond the cell, and a real sample's impurities, voids and surfaces are left out.", "known_error": "It narrowly missed our bar on 93 measured amorphous metals with under 40% of Mn, Fe and Co. It was about 10% low on average, and the root-mean-square error of the logarithm was 26% (32% among films), against 53% for one constant. By a split made afterwards, the 71 that are based on transition metals give 21% against 28%, with 83% of clearly different pairs in the right order, where our bar is 85%. All ten that measure over 300 µΩ cm came out at 0.4 to 0.7 of that. Only one of the 93 held nitrogen, and none was a boride or phosphide of an early transition metal.", "at_300_k_microohm_cm": 173.0, "at_other_broadenings_microohm_cm": {"0.05 eV": 179.0, "0.2 eV": 170.0, "0.4 eV": 167.0}, "notes_on_the_results": {"cautions": ["Among the checked alloys that were calculated at 100 to 200 µΩ cm, one constant did as well as this method (22%), so a small difference from another such alloy may not be real."]}}, "density_of_states": {"method": "Our sums over the same levels, in r²SCAN without spin, by our plane-wave PAW DFT code, each broadened by exp(−x²/s²) with s = 0.15 eV, and counting both spins.", "known_error": "It wasn't checked against measurements. A measured Sommerfeld coefficient is larger than the bare one, by the electrons' coupling to vibrations and spins.", "at_the_fermi_level_per_ev_and_atom": 0.92}, "run_times": ["r²SCAN ground state and Kubo–Greenwood sums in our DFT code (100 atoms): 291 s on 16 vCPUs (AMD EPYC)."]}